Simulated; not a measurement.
{"material": "amorphous Ti₀.₈Ca₀.₂O₁.₈ on GaN", "family": "amorphous insulators on GaN and silicon carbide", "design": {"channel": "GaN", "host": "Ti", "guest": "Ca", "share": 0.2, "nitrogen": 0}, "what": "one cell of amorphous Ti₀.₈Ca₀.₂O₁.₈", "formula": "Ca8Ti32O72", "method": "Quenched from the melt with the learned potential PET-MAD, which also gave the vibrations, and relaxed with its cell in r²SCAN (our DFT code). The gap with vibrations is from one snapshot, so its difference from the gap at rest is noisy. A gap is at Γ. It passes over one filled level for every 20 anions, and up to as many empty ones that are spread over fewer than ten atoms. The number of empty levels that are passed over is 0 in r²SCAN, 0 in HSE06, and in dielectric-dependent PBE0 0 at rest and 3 in the snapshot. So those four gaps may not all end on the same level. With no empty level passed over in each, and the same filled ones, the gaps would be 3.31, 4.51, 5.21 and 4.51 eV. Our DFT code is version 0.2.0, and VASP is version 6.6.1, in our patched build r10. PET-MAD gives forces in two ways, as the gradient of its energy and by a quicker direct prediction, which needn't agree with it. This cell was quenched with the gradient, and the glasses in the method's own check against measurements with the direct forces. The optical permittivity is from r²SCAN in VASP.", "check_against_measurements": {"summary": "Barriers for holes were compared with 18 photoemission values from three groups, mostly of simple oxides on GaN. A change of insulator within one group's values was 0.63 eV off, against 1.03 eV for predicting no change, but among the metal oxides alone it was hardly better than predicting no change. Barriers for electrons failed the same check (1.6 eV off, no better than no change), and oxynitrides, the interface's own dipole and the other properties are unchecked.", "properties": {"barrier for holes": {"bar": "missed, with an error in a change of 0.63 eV, where 0.5 was allowed and predicting no change gives 1.03", "least_change_taken_as_resolved": "0.65 eV"}}, "failed": {"barrier for electrons": "an error in a change of 1.63 eV, against a bar of 0.50 and 1.60 for predicting no change"}}, "known_limit": "Against 12 measured cases on GaN and SiC, ten of this method's conduction edges were within about 0.8 eV, as often high as low. MgO's was about 3 eV too low, and that of an oxide of Al and Ti 1.5 eV too high. So a change in the barrier for electrons between insulators was no better than predicting none.", "caveats": ["By our own rule, a cell is partly crystallised if its cations' strongest Bragg peak is over half a perfect crystal's. Glassy ones have 0.15 to 0.4 of it, and some lie between.", "The hybrid's gaps of these glasses can miss those of real films by about 2 eV either way. Silica's is 9.9 eV against a measured 8.9 (Afanas'ev and Stesmans, 2000), and MgO's barriers on GaN are 2.3 eV for holes and 0.1 for electrons, against a measured 1.2 and 2.8 (Supardan and colleagues, 2019)."], "quench_ps": 14.1, "partly_crystallised": false, "density_g_cm3": 3.252, "optical_permittivity_zz": 4.118, "gap_ev": {"r2scan": 3.312, "hse06": 4.509, "dielectric_dependent_pbe0": 5.208, "dielectric_dependent_pbe0_with_vibrations": 4.922}, "cations": {"Ca": {"anions_around": 6.375, "median_bond_angstrom": 2.382}, "Ti": {"anions_around": 5.281, "median_bond_angstrom": 1.918}}, "largest_force_left_ev_angstrom": 0.039, "structure_from_learned_potential": {"lattice_angstrom": [[11.496, 0.0, 0.0], [0.0, 11.496, 0.0], [0.0, 0.0, 11.496]], "sites_fractional": [["O", 0.7989, 0.6798, 0.036], ["O", 0.3815, 0.495, 0.3059], ["O", 0.6358, 0.3823, 0.2489], ["Ti", 0.2418, 0.5546, 0.8958], ["Ti", 0.4397, 0.7839, 0.9144], ["O", 0.254, 0.7137, 0.1912], ["O", 0.846, 0.1024, 0.6419], ["Ti", 0.7024, 0.1673, 0.6228], ["Ti", 0.2829, 0.1045, 0.1583], ["O", 0.2026, 0.9416, 0.1469], ["Ca", 0.0258, 0.0744, 0.9769], ["O", 0.2505, 0.256, 0.8098], ["O", 0.323, 0.2641, 0.1769], ["Ti", 0.6813, 0.7807, 0.0379], ["Ti", 0.5573, 0.571, 0.5485], ["Ti", 0.459, 0.9779, 0.699], ["Ti", 0.1339, 0.6393, 0.2446], ["O", 0.9115, 0.5587, 0.624], ["Ti", 0.341, 0.1718, 0.9142], ["O", 0.6001, 0.9126, 0.4452], ["O", 0.6618, 0.2515, 0.7508], ["O", 0.3325, 0.5841, 0.7665], ["Ti", 0.2849, 0.5961, 0.6211], ["Ti", 0.2416, 0.9805, 0.5455], ["O", 0.812, 1.0, 0.3224], ["O", 0.92, 0.4829, 0.1093], ["O", 0.2306, 0.0735, 0.3255], ["Ca", 0.8693, 0.3014, 0.0958], ["O", 0.2783, 0.4471, 0.5697], ["O", 0.5964, 0.6923, 0.9202], ["O", 0.1253, 0.4749, 0.798], ["O", 0.6674, 0.8518, 0.1906], ["O", 0.4121, 0.0663, 0.0767], ["O", 0.3993, 0.0547, 0.5409], ["O", 0.6447, 0.0628, 0.1507], ["Ti", 0.0975, 0.3176, 0.8243], ["Ti", 0.5418, 0.5081, 0.27], ["O", 0.4113, 0.6545, 0.548], ["O", 0.5624, 0.5017, 0.678], ["O", 0.3883, 0.627, 0.9731], ["O", 0.4652, 0.2647, 0.944], ["Ti", 0.007, 0.1142, 0.6428], ["O", 0.58, 0.4509, 0.4392], ["O", 0.0229, 0.2709, 0.6897], ["O", 0.174, 0.1308, 0.5596], ["O", 0.0672, 0.778, 0.3232], ["Ti", 0.7867, 0.9843, 0.1425], ["Ti", 0.6229, 0.7982, 0.3397], ["O", 0.4701, 0.0815, 0.2886], ["O", 0.2464, 0.4403, 0.0098], ["Ti", 0.1653, 0.7994, 0.0367], ["O", 0.7794, 0.7488, 0.3704], ["O", 0.1905, 0.6189, 0.4235], ["O", 0.8967, 0.8546, 0.18], ["O", 0.2856, 0.2886, 0.412], ["Ca", 0.9419, 0.3776, 0.5451], ["Ti", 0.518, 0.9607, 0.1654], ["O", 0.4699, 0.8528, 0.2708], ["Ca", 0.1217, 0.861, 0.7756], ["O", 0.2138, 0.137, 0.0169], ["O", 0.2938, 0.9174, 0.674], ["Ti", 0.9039, 0.8583, 0.3283], ["O", 0.7616, 0.3076, 0.5427], ["O", 0.1361, 0.6669, 0.9128], ["O", 0.0907, 0.9112, 0.5731], ["O", 0.9492, 0.7466, 0.4963], ["O", 0.758, 0.9114, 0.9985], ["O", 0.0625, 0.8828, 0.9705], ["O", 0.6127, 0.1771, 0.4702], ["O", 0.0524, 0.6802, 0.1128], ["Ti", 0.6148, 0.3061, 0.8922], ["Ti", 0.2336, 0.4404, 0.4078], ["Ti", 0.8271, 0.6343, 0.4973], ["Ti", 0.3077, 0.4183, 0.1545], ["O", 0.982, 0.1734, 0.4639], ["O", 0.2891, 0.8337, 0.9344], ["Ca", 0.3669, 0.71, 0.3582], ["Ti", 0.1028, 0.7635, 0.5004], ["O", 0.4666, 0.4433, 0.1137], ["Ca", 0.7131, 0.5894, 0.7839], ["O", 0.0518, 0.0518, 0.7739], ["Ti", 0.9992, 0.6121, 0.753], ["O", 0.0222, 0.9865, 0.3397], ["O", 0.9559, 0.7517, 0.7658], ["O", 0.4033, 0.0782, 0.8064], ["Ca", 0.542, 0.2348, 0.1478], ["Ti", 0.1605, 0.9274, 0.2986], ["O", 0.8188, 0.2607, 0.308], ["Ti", 0.7203, 0.3626, 0.4001], ["O", 0.0923, 0.3746, 0.4262], ["O", 0.2469, 0.8602, 0.4285], ["O", 0.6965, 0.6568, 0.5805], ["O", 0.622, 0.4652, 0.916], ["O", 0.0106, 0.2724, 0.9398], ["O", 0.8943, 0.1012, 0.132], ["O", 0.0577, 0.2049, 0.2595], ["Ti", 0.5249, 0.0549, 0.4338], ["O", 0.4869, 0.8418, 0.7743], ["O", 0.6982, 0.2574, 0.0068], ["O", 0.559, 0.6545, 0.3679], ["Ti", 0.1344, 0.2111, 0.3972], ["Ti", 0.9163, 0.1347, 0.3147], ["Ca", 0.3283, 0.2537, 0.6078], ["O", 0.9046, 0.5461, 0.8671], ["O", 0.8187, 0.4949, 0.4157], ["O", 0.5901, 0.62, 0.1453], ["Ti", 0.9337, 0.5994, 0.0219], ["O", 0.1772, 0.478, 0.2393], ["O", 0.5141, 0.8644, 0.0285], ["O", 0.5968, 0.042, 0.6576], ["O", 0.1448, 0.6829, 0.6411], ["Ti", 0.5317, 0.5596, 0.0121]]}, "structure_after_r2scan": {"lattice_angstrom": [[11.669, 0.01, 0.13], [0.01, 11.376, 0.141], [0.13, 0.141, 11.557]], "sites_fractional": [["O", 0.7968, 0.6751, 0.0663], ["O", 0.3833, 0.4917, 0.3025], ["O", 0.6373, 0.3742, 0.2525], ["Ti", 0.2498, 0.5593, 0.8932], ["Ti", 0.4477, 0.8001, 0.928], ["O", 0.2508, 0.7314, 0.1901], ["O", 0.848, 0.1039, 0.6458], ["Ti", 0.7097, 0.1742, 0.6292], ["Ti", 0.2682, 0.1045, 0.1547], ["O", 0.176, 0.9548, 0.1406], ["Ca", 0.0284, 0.0783, 0.9762], ["O", 0.2405, 0.2847, 0.7978], ["O", 0.3164, 0.2624, 0.1727], ["Ti", 0.6844, 0.7811, 0.0484], ["Ti", 0.5549, 0.5591, 0.5481], ["Ti", 0.4507, 0.9886, 0.6932], ["Ti", 0.1357, 0.6428, 0.2366], ["O", 0.8953, 0.5541, 0.6325], ["Ti", 0.3269, 0.194, 0.8932], ["O", 0.6044, 0.9018, 0.4582], ["O", 0.6638, 0.2415, 0.7638], ["O", 0.3348, 0.5515, 0.7611], ["Ti", 0.2825, 0.5816, 0.6203], ["Ti", 0.2446, 0.9714, 0.5345], ["O", 0.8148, 0.0014, 0.3241], ["O", 0.9248, 0.4775, 0.115], ["O", 0.2346, 0.0655, 0.3203], ["Ca", 0.851, 0.3041, 0.1031], ["O", 0.2659, 0.4371, 0.5635], ["O", 0.6066, 0.6989, 0.9266], ["O", 0.1101, 0.4919, 0.8136], ["O", 0.6726, 0.853, 0.2023], ["O", 0.4048, 0.0534, 0.1152], ["O", 0.3997, 0.0537, 0.5314], ["O", 0.6481, 0.0642, 0.1432], ["Ti", 0.0848, 0.3307, 0.8178], ["Ti", 0.5436, 0.5015, 0.2697], ["O", 0.4086, 0.6406, 0.5456], ["O", 0.5613, 0.4881, 0.6781], ["O", 0.3954, 0.6357, 0.9649], ["O", 0.458, 0.2597, 0.9436], ["Ti", 0.0072, 0.1249, 0.6408], ["O", 0.5694, 0.434, 0.4425], ["O", 0.0201, 0.2835, 0.6809], ["O", 0.1724, 0.1225, 0.5519], ["O", 0.0635, 0.7722, 0.3189], ["Ti", 0.7877, 0.9869, 0.1465], ["Ti", 0.6242, 0.791, 0.349], ["O", 0.507, 0.079, 0.3089], ["O", 0.2564, 0.4433, 0.0071], ["Ti", 0.1695, 0.8075, 0.0294], ["O", 0.781, 0.7485, 0.3738], ["O", 0.1893, 0.6141, 0.4148], ["O", 0.9017, 0.8572, 0.1827], ["O", 0.2833, 0.2843, 0.4056], ["Ca", 0.9381, 0.3826, 0.527], ["Ti", 0.5251, 0.9609, 0.1825], ["O", 0.4768, 0.8465, 0.2849], ["Ca", 0.1242, 0.8608, 0.7687], ["O", 0.2208, 0.1376, 0.9986], ["O", 0.3014, 0.9096, 0.6647], ["Ti", 0.9048, 0.8556, 0.3299], ["O", 0.7626, 0.3171, 0.5601], ["O", 0.1746, 0.6939, 0.9021], ["O", 0.0999, 0.8981, 0.571], ["O", 0.9506, 0.7355, 0.4961], ["O", 0.7657, 0.9091, 0.0062], ["O", 0.0685, 0.8886, 0.9587], ["O", 0.6365, 0.1882, 0.4661], ["O", 0.0612, 0.6762, 0.0989], ["Ti", 0.6066, 0.3065, 0.8951], ["Ti", 0.232, 0.4386, 0.4], ["Ti", 0.818, 0.6307, 0.4979], ["Ti", 0.3136, 0.4187, 0.1504], ["O", 0.9842, 0.1744, 0.463], ["O", 0.3067, 0.859, 0.9552], ["Ca", 0.3677, 0.7022, 0.3549], ["Ti", 0.1019, 0.7521, 0.4975], ["O", 0.472, 0.4386, 0.1124], ["Ca", 0.7089, 0.5869, 0.7755], ["O", 0.0569, 0.0587, 0.7676], ["Ti", 0.9882, 0.6084, 0.7501], ["O", 0.023, 0.9816, 0.3478], ["O", 0.9639, 0.7534, 0.7621], ["O", 0.3856, 0.1074, 0.7738], ["Ca", 0.5341, 0.231, 0.1518], ["Ti", 0.1555, 0.9206, 0.2938], ["O", 0.8236, 0.2612, 0.3185], ["Ti", 0.7026, 0.3373, 0.4114], ["O", 0.0923, 0.3715, 0.4126], ["O", 0.2455, 0.8515, 0.4206], ["O", 0.6847, 0.6547, 0.5792], ["O", 0.6151, 0.4685, 0.9107], ["O", 0.004, 0.2761, 0.9345], ["O", 0.894, 0.1063, 0.1339], ["O", 0.0636, 0.1955, 0.2555], ["Ti", 0.5458, 0.0522, 0.4537], ["O", 0.4898, 0.8669, 0.7883], ["O", 0.6852, 0.2643, 0.0129], ["O", 0.5622, 0.6428, 0.3695], ["Ti", 0.1364, 0.2073, 0.3929], ["Ti", 0.9198, 0.1334, 0.3159], ["Ca", 0.3208, 0.245, 0.603], ["O", 0.8945, 0.5582, 0.8764], ["O", 0.8055, 0.4968, 0.4226], ["O", 0.5836, 0.6199, 0.1477], ["Ti", 0.9276, 0.6002, 0.0302], ["O", 0.1848, 0.4835, 0.2318], ["O", 0.5253, 0.8681, 0.043], ["O", 0.5884, 0.0527, 0.6384], ["O", 0.1437, 0.6669, 0.6354], ["Ti", 0.5332, 0.5645, 0.0102]]}, "run_times": ["r²SCAN and HSE06 on the channel's crystal in our DFT code (4 atoms): 11 s on 16 vCPUs (Intel Xeon).", "melt and quench of the insulator on the channel with PET-MAD, 10 runs (289 atoms): 631 to 1,719 s each on 16 vCPUs (AMD EPYC, Intel Xeon).", "r²SCAN relaxation of the stack in our DFT code, 10 runs (379 atoms): 411 to 1,084 s each on 16 vCPUs (Intel Xeon).", "melt, quench and vibrations of the glass with PET-MAD, on its energy's gradient, 6 runs (112 atoms): 3,859 to 4,606 s each on 4 vCPUs (AMD EPYC).", "r²SCAN relaxation of the glass in our DFT code, 6 runs (112 atoms): 233 to 570 s each on 16 vCPUs (AMD EPYC, Intel Xeon).", "levels of the glass in our DFT code, once with HSE06 and twice with dielectric-dependent PBE0, 6 runs (112 atoms): 355 to 627 s each on 16 vCPUs (AMD EPYC, Intel Xeon)."]}